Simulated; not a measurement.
{"formula": "V3Cr3As2", "space_group": "R32", "property": "magnetic ground state among collinear orders", "method": {"name": "r²SCAN", "program": "dft", "known_error": "On metals of V to Ni other than oxides and halides in our tests, it told rightly whether a magnet has a net moment or is an antiferromagnet in 82 of 96, made strong magnets' net moments 14% too large on average, and gave moments to 13 of 22 that have no magnetic order. Its competing phases and elements may have used any of our builds. Put on one zero, their energies agreed within 0.13 meV per atom in nine of ten, but about one magnetic run in fifty ended in another state."}, "notes": ["The moments are spins alone, and a site's is that within a sphere whose radius is about 0.4 of its atom's shortest bond.", "The polarisation is averaged over about 0.1 eV.", "Moments that are too large can reverse the polarisation's sign, as they do in iron.", "r²SCAN puts the magnetic metals Cr, Fe and Co too low in energy beside many of their compounds, so one that has been made can seem unstable, most of all where that element is among its competing phases.", "In our tests r²SCAN made most magnetic metals' net moments too large, a few by over half. A weak moment can be several times too large, and even a large one may not be real."], "caution": "Some of these results are doubtful; see the notes after them.", "values": {"magnetic_order": "ferrimagnetic", "kind_of_order_is_decided_in_this_method": true, "net_moment_μB_per_formula_unit": 0.96, "magnetisation_T": 0.11, "site_moments_μB": {"V": -0.41, "Cr": 0.78}, "spin_polarisation_at_fermi_level_percent": 3, "list_of_orders": [{"order": "the ground state's order (spins opposed in all of the Cr–V pairs at 2.31 Å and all at 2.82 Å)", "energy_meV_per_magnetic_atom": 0}, {"order": "spins opposed in all of the Cr–V pairs at 2.31 Å (0.4 μB on only 1/3 of the V and 0.9 μB on only 1/3 of the Cr)", "energy_meV_per_magnetic_atom": 6.2}, {"order": "no moments", "energy_meV_per_magnetic_atom": 7.1}]}, "structure": {"cell": {"a": 6.535, "c": 8.025}, "sites": [["V", "9d", 0.2489, 0, 0], ["Cr", "9e", 0.7484, 0, 0.5], ["As", "6c", 0, 0, 0.253]], "relaxed_in": "r²SCAN", "starting_structure": "a calculated one, made by putting other elements into a structure from the Materials Project or the Crystallography Open Database and relaxing it with the learned potential PET-OMat"}, "ground_state": {"method": "r²SCAN", "program": "dft", "energy_above_hull_meV_per_atom": 130}, "notes_on_the_results": {"notes": ["By their coarse meshes of k-points, the list's energies can be several meV off.", "Spins are opposed in all of the Cr–V pairs at 2.31 Å and in none of the V–V pairs at 2.82 Å. DFT often gives a metal weak moments that the real one lacks, so this one's may not be real.", "This is the lowest state found from 20 collinear starts. The list's distances and energies, per V or Cr atom, are from rougher runs with fewer k-points, on the structure relaxed from parallel spins. Some spins of a parallel start turned over by themselves, so there is no relaxed parallel state to compare with."]}}